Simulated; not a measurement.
{"formula": "Y2CoIrGa", "space_group": "Imm2", "property": "plasma frequency and Fermi velocity", "method": {"name": "r²SCAN", "program": "The DFT code and BoltzTraP2 26.3.1", "known_error": "In our tests on 28 metals, its plasma frequencies missed the measured ones by 13% in the median and were mostly too high, most of all in the magnets Fe and FeSn, at 1.7 and 2.6 times the measured."}, "notes": ["BoltzTraP2 interpolated the bands from 2325 irreducible k-points. The sums over the Fermi surface are at 300 K, without spin–orbit coupling. The plasma frequency is Drude's, unscreened. All electrons are taken to have one mean free path λ, which isn't calculated. Correlations that make electrons heavier are left out.", "These are the figures of the magnetic order that is given, and can change much with that order.", "The remaining notes are on the crystal's structure and ground state.", "r²SCAN puts the magnetic metals Cr, Fe and Co too low in energy beside many of their compounds, so one that has been made can seem unstable, most of all where that element is among its competing phases.", "r²SCAN can give a metal moments that are too large, or that the real one lacks, and can choose the wrong order."], "values": {"plasma_frequency_eV": 3.36, "rms_fermi_velocity_1e5_m_per_s": 3.93, "resistivity_times_mean_free_path_1e-16_ohm_m2": 19.3, "lowest_plasma_frequency_eV": 2.5, "highest_plasma_frequency_eV": 4.33, "resistivity_times_mean_free_path_along_best_axis_1e-16_ohm_m2": 13.6, "resistivity_times_mean_free_path_along_worst_axis_1e-16_ohm_m2": 32.7, "spin_polarisation_of_current_percent": 48}, "structure": {"cell": {"a": 4.199, "b": 8.406, "c": 5.49}, "sites": [["Y", "4d", 0, 0.2944, 0], ["Co", "2a", 0, 0, 0.2634], ["Ir", "2a", 0, 0, 0.7071], ["Ga", "2b", 0, 0.5, 0.5075]], "relaxed_in": "r²SCAN", "starting_structure": "a calculated one from the Open Quantum Materials Database"}, "ground_state": {"method": "r²SCAN", "program": "dft", "energy_above_hull_meV_per_atom": 51, "magnetic_order": "ferromagnetic"}, "notes_on_the_results": {"notes": ["The plasma frequency is 4.33 eV along a, 2.96 along b and 2.50 along c, with a root mean square of 3.36.", "The resistivity times λ is 13.6 × 10⁻¹⁶ Ω m² along a, 19.5 along b and 32.7 along c, with a harmonic mean of 19.3.", "The mean plasma frequency is 2.89 eV for the majority spin and 1.71 eV for the minority spin, which add in squares. In these sums the two spins have 0.30 and 0.24 states per eV and atom, with root-mean-square velocities of 4.54 and 3.00 × 10⁵ m/s. With one relaxation time, the current's spin polarisation is 48%, in favour of the majority spin."]}, "run_times": {"this_property": ["r²SCAN single point with band energies, 8 runs (5 atoms, 1,152 k-points, spin-polarised): from 21 s (bands at 132 k-points) to 43 s (bands at 1,163 k-points) on 16 vCPUs (AMD EPYC), summing to 4.0 min.", "BoltzTraP2, band interpolation and Boltzmann transport, 4 runs (5 atoms, 9 bands): from 8 s (132 irreducible k-points) to 49 s (2,325 irreducible k-points) on 4 vCPUs (AMD EPYC), summing to 76 s.", "Together these used 69 vCPU-minutes."]}}